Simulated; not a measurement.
{"formula": "CaCu6As2", "space_group": "P4/mmm", "property": "orbital make-up of the electronic states", "method": {"name": "r²SCAN, with Löwdin's projections of the states", "program": "our DFT code", "known_error": "In our tests on 61 crystals, our DFT code and VASP agreed within 0.05 eV on a centre and 1 point on a share nine times in ten, but another choice of orbitals often changes a share by 10 to 60% of itself, and typically moves a centre by 0.1 eV, or by 0.3 for an early metal's d and 0.7 for a metal's p."}, "notes": ["Our DFT code projects the states on free atoms' orbitals, made orthogonal by Löwdin's method, and our own script averages over energy, so counts and shares are approximate.", "A shell's centre is the mean energy of the middle 80% of its filled states, over all its element's atoms, and its marks are the means around their 10% and 90% points. Its count includes its share of the bonds, so a formally empty shell has one too.", "Energies are from the Fermi level, and states are counted down to −12 eV, or −17 for As 4s and As 4p. A shell may have gaps between its marks, so its centre is a mean and needn't be a level. Weight in a distant band can pull a mark far out, and the centre too.", "Densities of states are of both spins, and are converged to about 5%, except beside narrow peaks and in dips. Those at the Fermi level are averaged over about 0.1 eV, so beside a steep edge they take in its tail.", "The rest of the states lies in shells that aren't named, such as most elements' outer s, or in no orbital, as between the atoms. Most metals' empty p shells aren't projected on, so their neighbours' counts and shares take in part of that weight.", "The empty d shell of Ca is projected on for the shares, and not for the counts.", "The d shell of Ca is wide enough to take in part of the neighbours' states, so its weight at the Fermi level can be too high."], "structure": {"cell": {"a": 3.99, "c": 8.587}, "sites": [["Ca", "1a", 0, 0, 0], ["Cu", "1b", 0, 0, 0.5], ["Cu", "1d", 0.5, 0.5, 0.5], ["Cu", "4i", 0, 0.5, 0.3261], ["As", "2h", 0.5, 0.5, 0.1702]], "relaxed_in": "r²SCAN", "starting_structure": "a calculated one from the Alexandria database"}, "values": {"filled_shells": {"Cu 3d": {"electrons_per_atom": 9.8, "centre_eV": -3.08, "lower_mark_eV": -4.5, "upper_mark_eV": -1.8}, "As 4s": {"electrons_per_atom": 1.8, "centre_eV": -11.4, "lower_mark_eV": -12.7, "upper_mark_eV": -4.4}, "As 4p": {"electrons_per_atom": 4.3, "centre_eV": -3.67, "lower_mark_eV": -6.2, "upper_mark_eV": -0.8}}, "states_at_the_fermi_level_per_eV_per_atom": 0.28, "mean_states_per_eV_per_atom_in_ranges_from_the_fermi_level": {"−1.5 to 0 eV": 0.45, "−0.3 to 0 eV": 0.29, "0 to 0.3 eV": 0.28, "0 to 1.5 eV": 0.24}, "shares_at_the_fermi_level_percent": {"As 4p": 33, "Cu 3d": 27, "Ca 3d": 7, "As 4s": 2, "the rest": 30}, "states_at_the_fermi_level_per_eV_per_atom_of_its_element": {"Ca 3d": 0.18, "Cu 3d": 0.12, "As 4s": 0.031, "As 4p": 0.42}}, "ground_state": {"method": "r²SCAN", "program": "our DFT code", "energy_above_hull_meV_per_atom": 46, "magnetic_order": "none"}, "notes_on_the_results": {"notes": ["Within 1.5 eV of the Fermi level the density of states, per eV and atom and averaged over about 0.1 eV, is highest (0.75) at the lower end of that range. Within 1.5 eV of the Fermi level it is lowest (0.22) at +1.35 eV."]}, "run_times": {"this_property": ["Our DFT code, r²SCAN single point with density of states, 2 runs (9 atoms, 324 k-points, 2,312-point k-mesh for the density of states): 17 to 19 s each on 16 vCPUs (AMD EPYC).", "Of these, the runs added for the analysis of the shells (methods run: r²SCAN) used 4.5 vCPU-minutes.", "Of these, the runs added for the analysis of the Fermi level (methods run: r²SCAN) used 5.1 vCPU-minutes.", "A calculation may also rest on runs that weren't added for it."]}}